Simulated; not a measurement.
{"formula": "Zn4TeSe3", "space_group": "R3m", "property": "barrier to an ion's migration", "of": {"ion": "Zn", "charge": 2, "mechanism": "interstitial", "path": "the easiest that leads in all three directions"}, "method": {"name": "r²SCAN+rVV10 in a supercell, on paths from nudged elastic bands in the learned potential PET-MAD", "program": "The DFT code, with UPET 0.3.1 and ASE 3.30 for the paths", "known_error": "For insulators' own interstitials we have compared only four barriers with measurements, and plain r²SCAN was 0.2 to 0.4 eV too low for F in three fluorites, and 0.06 for Ag in AgBr."}, "notes": ["The barrier is the least energy, above the lowest form of one isolated interstitial, at which the hops that were found join into one network in three directions. The energy to make the interstitial, its binding to other defects, and zero-point motion are left out.", "The supercell has 128 atoms and repeats every 16.3 Å, with the crystal's lattice held. The interstitial is made by adding Zn²⁺, against a uniform background charge, so no polaron goes with it.", "The potential's own figures, the hops' lengths and the size corrections come from structures that the learned potential PET-MAD relaxed and DFT didn't. The potential was trained on r²SCAN, and has no notion of charge.", "Each energy has its own size correction, for the strain between the defect and its periodic copies, which the potential finds in a cell of 256 atoms. The nearest copies lie hardly farther off in the larger cell, so it shows only part of the strain.", "The search follows a limited number of forms and hops, and can miss a lower path.", "Fixed settings of the search for hops, unless a run says otherwise: BFGS relaxes the defect's forms to 0.015 eV/Å or for 150 steps, whichever comes first. Each hop is first relaxed halfway along, in up to 5 of the roomiest ways past the atoms in between. Only hops that may bear on a barrier, and a few more, get a band, by one of those ways. Another way gets one only if its middle lies below that band's top, so a lower way can be missed. A band starts with 5 to 9 images between its ends, and has springs of 1 eV/Å² and the improved tangent. FIRE moves it to 0.3 eV/Å or for 25 steps, and then, with its top image climbing and looser limits for the others, to 0.04 eV/Å or for 80 steps. A band that passes a resting place is split there. A top image that hasn't settled is then moved on its own, by BFGS. A hop is given up if its ends relax to other places, if over 0.12 eV/Å is left on its top image, or if an atom jumps over 2.2 Å between images. In a larger cell BFGS relaxes each form and saddle to 0.01 eV/Å or for 110 steps, with a saddle kept from moving along its band. Any band still running 120 minutes into the search is stopped, and so is any relaxation at 180 minutes.", "Fixed settings of DFT's correction of a hop: it takes up to 10 quasi-Newton steps, which start from the potential's force constants and move no atom over 0.2 Å. They end once the next is predicted to change the energy by under 0.02 eV, or 0.06 after the last that is allowed, and that change is added. A saddle whose first forces reach 0.15 eV/Å (rms) is also tested by a step off it, if any step is left.", "The values leave out spin–orbit coupling.", "The remaining notes are on the crystal's structure and ground state.", "Without spin–orbit coupling, a narrow gap in r²SCAN+rVV10 of a compound of Sb, Te, Hg or Tl can be too wide as well as too narrow.", "With spin–orbit coupling a gap in r²SCAN+rVV10 is usually too narrow, so it needn't be nearer the real one than the gap without."], "values": {"barrier_in_all_three_directions_eV": 0.92, "hops_calculated_in_DFT": [{"between": "form A and form C", "length_Å": 4.2, "saddle_above_the_lowest_form_eV": 0.66}, {"between": "form A and form B", "length_Å": 4.01, "saddle_above_the_lowest_form_eV": 0.73}, {"between": "form B and form D", "length_Å": 4.0, "saddle_above_the_lowest_form_eV": 0.89}, {"between": "form A and form D", "atoms_move_in_step": false, "atoms_move_by_Å": [4.86, 3.03], "saddle_above_the_lowest_form_eV": 0.92}, {"between": "form C and form D", "length_Å": 4.06, "saddle_above_the_lowest_form_eV": 0.94}, {"between": "form A and form D", "atoms_move_by_Å": [4.77, 2.91], "saddle_above_the_lowest_form_eV": 1.05}], "neighbours_of_the_ion_that_moves_farthest": {"at_the_limiting_saddle": "6 Se at 2.62 to 3.04 Å and 4 Zn at 2.67 to 2.78 Å", "nearest_other_atom_there": "Zn at 4.39 Å", "nearest_Se_there_had_they_not_moved": "2.65 to 3.06 Å", "nearest_Se_when_it_is_on_its_lattice_site": "1 at 2.43 Å"}, "size_correction_in_the_barrier_eV": 0.02, "by_the_learned_potential_alone": {"barrier_in_all_three_directions_eV": 0.87, "energies_along_the_limiting_hop_without_size_correction_eV": [0.0, 0.53, 0.8, 0.72, 0.45, 0.61, 0.69, 0.5, 0.26, 0.63, 0.84, 0.84, 0.78, 0.31], "limiting_hop_bows_by_Å": 2.3}}, "structure": {"cell": {"a": 4.07, "c": 39.843}, "sites": [["Zn", "3a", 0, 0, 0], ["Zn", "3a", 0, 0, 0.2418], ["Zn", "3a", 0, 0, 0.4943], ["Zn", "3a", 0, 0, 0.7469], ["Te", "3a", 0, 0, 0.3077], ["Se", "3a", 0, 0, 0.061], ["Se", "3a", 0, 0, 0.5557], ["Se", "3a", 0, 0, 0.8083]], "relaxed_in": "r²SCAN+rVV10", "starting_structure": "a calculated one from the Alexandria database"}, "ground_state": {"method": "r²SCAN+rVV10", "program": "dft", "energy_above_hull_meV_per_atom": 23, "magnetic_order": "none"}, "notes_on_the_results": {"notes": ["As the potential relaxes it, without DFT, the interstitial can rest in several forms. Form A is at (0.33, 0.67, 0.29), with 1 Se at 2.48 Å and 3 Te at 2.62 Å. Form B, which is 0.25 eV higher, is at (0.67, 0.33, 0.20), with 4 Se at 2.47 Å and 6 Zn at 2.97 to 3.04 Å. Form C, which is 0.25 eV higher, is at (0.33, 0.67, 0.04), with 3 Se at 2.50 Å and 1 Te at 2.64 Å. Form D, which is 0.30 eV higher, is at (0.00, 0.00, 0.12), with 4 Se at 2.47 Å and 6 Zn at 2.97 to 3.02 Å.", "For the lowest interstitial and 1 of the other saddles, DFT's energy is that of a structure which the potential relaxed and DFT didn't, since DFT's forces on it were already small. As the potential relaxes it, the path of the 0.92 eV hop bows 2.3 Å, so there may be other ways between its ends, which weren't followed.", "In the potential, and before any correction for the cell's size, the limiting hop has a resting place on the way, 0.58 eV below the saddle.", "On the potential's interstitial and saddle, r²SCAN+rVV10 found forces of 0.06 eV/Å (rms). Relaxing the saddle in r²SCAN+rVV10 moved atoms by up to 0.40 Å. That took 2 steps for the saddle.", "Of 40 candidate hops, the potential has a finished band for 30. With no correction for the cell's size, it has the limiting hop's top at 0.84 eV. The lowest hops that this calculation left to the potential are one from form A to form A, of 4.07 Å along a, with its top at 0.51 eV; one from form C to form C, of 4.07 Å along a, at 0.69 eV; one from form A to form A, in which 2 atoms move together, by 3.04 and 3.03 Å, at 0.79 eV. Those with no finished band include one from form B to form B, in which 2 atoms move, by 4.94 and 2.80 Å, whose roughly relaxed middle lies at 0.01 eV (though its saddle is probably over 0.82).", "No barrier is given for the easiest path, since one candidate hop's saddle wasn't reached or wasn't sought, and the learned potential's rough energy halfway along it leaves open that this hop gives a lower path.", "In the supercell the potential has 0.51 eV for the saddle that limits its own easiest path, and on the same structures, with no atom moved, a second potential, PET-OMat, has 0.36 eV."]}, "run_times": {"this_property": ["The learned potential PET-MAD, relaxations and nudged elastic bands for an interstitial's hops, then single points of the smaller cell in PET-OMat (129 atoms, at least 30 paths, minima and saddles relaxed again with 257 atoms): 65 min on 16 vCPUs (Intel Xeon).", "The learned potential PET-MAD, finite-difference Hessian to precondition DFT's steps, 7 runs (129 atoms): 2.0 to 3.2 min each on 4 vCPUs, summing to 18 min.", "r²SCAN+rVV10 single point, 14 runs (129 atoms, 1 k-point, charged cell): 44 to 62 s each on 16 vCPUs (AMD EPYC), summing to 12 min.", "Together these used 22 vCPU-hours."]}}